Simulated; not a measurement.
{"reaction": "[Cd(H₂O)₇]²⁺ + C₆H₅N₃ ⇌ [Cd(C₆H₅N₃)(H₂O)₅]²⁺ + 2 H₂O", "what": "Binding of C₆H₅N₃, to give Cd(II) with 1 × benzotriazole, at a net charge of +2", "ligand": {"name": "benzotriazole", "as_a_neutral_molecule": "C₆H₅N₃", "SMILES_without_its_movable_protons,_and_with_its_donors_numbered": "c12ccccc1[n-:1][n:2][n:3]2"}, "about": "An equilibrium in water at 25 °C and infinite dilution, of the sort that decides what wet etches, cleans and polishes dissolve and keep in solution. A complex here has one central atom, and is given in its lowest form found, with whatever number of bound waters that has. Ions and ligands are crossed to fill series, so many of these species would really precipitate, polymerise or react further, or form too slowly to be seen, and none of that is considered.", "series": ["Binding of C₆H₅N₃, to give M(II) with 1 × benzotriazole, at a net charge of +2", "Binding of L, with a charge of 0, to give Cd(II) with 1 × L, at a net charge of +2", "Binding of C₆H₅N₃, to give Cd(II) with n × benzotriazole, at a net charge of +2"], "method": {"solvent": "There are two models of the water, both inside a continuum. The fuller one gives each solute 12 explicit outer waters, beyond any that are bound to its centre. The other has no outer waters. The continuum has no hydrogen bonds, and hydrates small or highly charged ions too weakly, so without outer waters a reaction that neutralises charge is often too favourable by many powers of ten.", "structures": "The learned potential OrbMol-v2, with a cheap continuum and corrections from DFT, searched the number of bound waters, the donors, the protons' places, the shape and the conformation. The lowest forms were then relaxed in B3LYP-D4 by PySCF, in C-PCM water with SMD's radii, with def2-SVP on H to F, def2-TZVP on heavier atoms (less the main groups' f functions), and diffuse functions on N, chalcogens and halogens. They were ranked by their free energy in ωB97M-V, the main method, less 8 kJ/mol for each bound water, which is our estimate of its gain from outer waters. The lowest was given outer waters, as were any close second and any likely form with one or two more bound waters, which may last only among outer ones. The lowest of those was then taken, by that method and the potential's vibrations, or by DFT's own where those were in doubt. It's used in every method. The model with no outer waters uses the form from which that cluster was begun, which needn't be its own lowest. Except under its clusters, a species is described below as it is with no outer waters.", "outer_waters": "The learned potential searched about 250 arrangements of the outer waters on that form, and B3LYP-D4 relaxed the whole of the likeliest cluster in which the solute keeps its protons and ligands. Its vibrations are from one-sided differences of DFT's forces, less the potential's estimate of their anharmonic error. A solute X has the chemical potential of X(H₂O)₁₂, less that of (H₂O)₁₂ at a twelfth of the liquid's concentration. One minimum so stands for the liquid's many arrangements. Bound waters may come off as it relaxes, which leaves more than 12 outer ones, and those further ones are subtracted at water's own chemical potential. The solute's conformation isn't searched again among the waters, so it may keep an inner hydrogen bond that they would really open. A free ligand, or an ion with only water's ligands, usually has the mean of two or three independent searches. Any CCSD(T) value with outer waters is ωB97M-V's, plus what CCSD(T) changes in the reaction without them, in which each proton is for this counted as H₃O⁺ less H₂O. There is none if a species has another form among the waters.", "free_energies": "All methods share the terms for nuclear motion: a rigid rotor with B3LYP-D4's unscaled harmonic vibrations, from differences of its forces, with Grimme's free-rotor entropy for modes under about 100 cm⁻¹. Small imaginary wavenumbers, which waters' nearly free turns often give, count as real. The terms include the spin's multiplicity and the symmetry number, which for a complex and its clusters is that of its donors on the nearest ideal polyhedron, halved if it's chiral and its ligand isn't. A linear complex has the whole molecule's, if that is larger. Other forms, conformers and orbital degeneracy aren't counted. Solutes are at 1 mol/L, and water is the pure liquid.", "energies": "Final energies are single points by PySCF, in the def2-TZVPD basis with density fitting, in SMD's continuum of water at 25 °C, with SMD18's radii for Br and I and at least 2 Å for each metal. Elements past Kr have def2's scalar-relativistic core potentials, and there is no other relativity, no spin–orbit coupling and no counterpoise correction. The second continuum is C-PCM, with 1.2 times the van der Waals radii (1.32 Å for H, and at least 2.4 Å for metals) and no surface tensions. The values in a vacuum are on the same structures. There most ions with two or more negative charges don't bind their last electrons, which only the basis holds in.", "water": "With outer waters, a water molecule's chemical potential is the step from (H₂O)₁₂ to (H₂O)₁₃, by the means of about 16 searches of each. Without them, it's that of one molecule in the continuum, at 55.34 mol/L.", "properties": "Charges, spins and Wiberg's bond orders are of ωB97M-V's orbitals in SMD, in intrinsic atomic orbitals that are built on the free atoms' Hartree–Fock orbitals. The frontier levels are that calculation's too, where the lowest empty one is often a diffuse state, and the dipole is about the centre of mass.", "tests": "Of 464 species that were searched again with twice the starts, 13 came out over 14 kJ/mol lower with outer waters, which is 2.5 powers of ten in a constant, and 13 as much higher. The largest fall was 25 kJ/mol. Of 925 searches of outer waters on ions that had several, 1 ended over 25 kJ/mol above their middle one, or the lower of two. Such a stray is left out, but wouldn't be noticed in a complex with a ligand, which nearly always has only one. In 189 reactions with no outer waters, ωB97M-V/def2-QZVPPD was 2.9 kJ/mol from the main method on average (4.2% of their free energies' mean size). In 189 reactions with no outer waters, ωB97M-V by Psi4 was 0.9 kJ/mol from the main method on average (1.3% of their free energies' mean size).", "runs": "The runs below include those on rival forms, whose warnings needn't apply to the forms that are used."}, "results": [{"model": "with 12 outer waters", "equation": "[Cd(H₂O)₇]²⁺ + C₆H₅N₃ ⇌ [Cd(C₆H₅N₃)(H₂O)₅]²⁺ + 2 H₂O", "known_error": "Against 553 binding constants that were measured, or follow from measured constants, ωB97M-V's values with 12 outer waters were 2.5 powers of ten off on average (50% of their mean size), with a mean error of +1.8. The other methods' average misses were: PBE0-D3(BJ) 3.3, r²SCAN-D4 2.9, CCSD(T) 2.5 (on 131). Between like-charged cases that differ only in the ion or the ligand, the 2741 changes were off by 67% of their measured mean size, and 92% of the 1754 of a power of ten or more had the right sign. Within one oxidation state, the 2708 changes were off by 67% of their measured mean size, and 92% of the 1736 of a power of ten or more had the right sign. The check of ωB97M-V, whose marks were 2 powers of ten, 50% and 85%, was missed. For the 270 with a ligand that we class, like this one, as binding by one donor, the mean error was +0.3, with a standard deviation of 1.9. For the 78 with this case's charges, the mean error was +2.4, with a standard deviation of 1.8. For the 25 with this ion, the mean error was +1.1, with a standard deviation of 2.6. Too few have this ligand to give an error for those.", "scatter": "Independent searches of one solute's outer waters scatter by about 6 kJ/mol, which here is a standard deviation of about 1.4 in the value.", "log₁₀ K of binding": {"ωB97M-V": 2.2, "PBE0-D3(BJ)": 4.0, "r²SCAN-D4": 2.4}, "agreement": "The 3 methods agree in sign, and span 1.8, or 82% of ωB97M-V's value. They share the structures and the model of the water, whose errors aren't in that spread."}, {"model": "with no outer waters", "equation": "[Cd(H₂O)₇]²⁺ + C₆H₅N₃ ⇌ [Cd(C₆H₅N₃)(H₂O)₅]²⁺ + 2 H₂O", "known_error": "Against 553 binding constants that were measured, or follow from measured constants, ωB97M-V's values with no outer waters were 9.3 powers of ten off on average (185% of their mean size), with a mean error of +9.3. The other methods' average misses were: PBE0-D3(BJ) 10.0, r²SCAN-D4 10.1, LC-ωPBE-D3(BJ) 10.4, CCSD(T) 9.1 (on 188). Between like-charged cases that differ only in the ion or the ligand, the 2741 changes were off by 121% of their measured mean size, and 93% of the 1754 of a power of ten or more had the right sign. Within one oxidation state, the 2708 changes were off by 120% of their measured mean size, and 93% of the 1736 of a power of ten or more had the right sign. The check of ωB97M-V, whose marks were 2 powers of ten, 50% and 85%, was missed. For the 270 with a ligand that we class, like this one, as binding by one donor, the mean error was +6.9, with a standard deviation of 5.1. For the 78 with this case's charges, the mean error was +4.3, with a standard deviation of 3.5. For the 25 with this ion, the mean error was +6.9, with a standard deviation of 4.5. Too few have this ligand to give an error for those.", "log₁₀ K of binding": {"ωB97M-V": 0.7, "PBE0-D3(BJ)": 2.4, "r²SCAN-D4": 0.1, "LC-ωPBE-D3(BJ)": 2.8}, "agreement": "The 4 methods agree in sign, and span 2.7. They share the structures and the model of the water, whose errors aren't in that spread.", "in_another_continuum": {"ωB97M-V in C-PCM": 1.9}}], "free_energy's_parts_kJ_per_mol": {"ωB97M-V energy in a vacuum": -96.4, "ωB97M-V SMD solvation": 94.1, "B3LYP-D4 nuclear motion, with spin and symmetry": -1.7, "total with no outer waters": -4.0, "ωB97M-V change to the model with outer waters": -8.4, "total with 12 outer waters": -12.3}, "species": [{"species": "[Cd(H₂O)₇]²⁺", "spin": "singlet", "coordination_number": 7, "shape": "capped trigonal prismatic", "bonds_to_the_centre": [{"donor": "H₂O", "B3LYP-D4_lengths_Å": [2.363, 2.377, 2.39, 2.394, 2.402, 2.414, 2.434], "ωB97M-V_bond_orders": [0.1, 0.1, 0.09, 0.09, 0.09, 0.09, 0.08]}], "ωB97M-V_charges_e": {"Cd": 1.61, "H₂O, on average": 0.06}, "most_positive_proton": {"on": "O", "ωB97M-V_charge_e": 0.429, "B3LYP-D4_bond_length_Å": 0.971}, "ωB97M-V_levels_eV": {"highest filled": -11.826, "lowest empty": 0.205}, "ωB97M-V_dipole_D": 5.0, "ωB97M-V_SMD_solvation_energy_kJ_per_mol": -905.4, "B3LYP-D4_zero_point_energy_kJ_per_mol": 440.9, "B3LYP-D4_symmetric_stretch_of_the_bonds_to_the_centre_cm⁻¹": 290, "symmetry_number": 2, "searched": {"relaxations by the learned potential": 264, "constitutions ranked by DFT": 12, "forms that DFT began to relax": 7}, "other_forms": [{"form": "[Cd(H₂O)₆]²⁺", "spin": "singlet", "shape": "octahedral", "donors": {"H₂O": 6}, "free_energy_above_it_with_no_outer_waters_kJ_per_mol": {"ωB97M-V": -4.4, "PBE0-D3(BJ)": -9.8, "r²SCAN-D4": -1.4, "LC-ωPBE-D3(BJ)": -11.4}}, {"form": "[Cd(H₂O)₅]²⁺", "spin": "singlet", "shape": "trigonal bipyramidal", "donors": {"H₂O": 5}, "free_energy_above_it_with_no_outer_waters_kJ_per_mol": {"ωB97M-V": 10.3, "PBE0-D3(BJ)": 2.7, "r²SCAN-D4": 17.3, "LC-ωPBE-D3(BJ)": -0.6}}], "forms_compared_with_outer_waters": {"about": "Each is from its own search, and as DFT left it. Their free energies are by ωB97M-V and the learned potential's vibrations, and are unsure by about 10 kJ/mol. ", "forms": [{"form": "[Cd(H₂O)₇]²⁺", "spin": "singlet", "shape": "capped trigonal prismatic", "donors": {"H₂O": 7}, "free_energy_kJ_per_mol": 0}, {"form": "[Cd(H₂O)₆]²⁺", "spin": "singlet", "shape": "octahedral", "donors": {"H₂O": 6}, "free_energy_kJ_per_mol": 0}]}, "its_clusters_with_outer_waters": [{"hydrogen_bonds_given_to_the_outer_waters": 13, "hydrogen_bonds_taken_from_them": 3, "ωB97M-V_charge_on_them_e": 0.59, "B3LYP-D4_bonds_to_the_centre_Å": {"H₂O": [2.393, 2.398, 2.408, 2.408, 2.417, 2.456, 2.457]}, "ωB97M-V_chemical_potential_less_that_with_no_outer_waters_kJ_per_mol": -9.7}, {"hydrogen_bonds_given_to_the_outer_waters": 14, "hydrogen_bonds_taken_from_them": 4, "ωB97M-V_charge_on_them_e": 0.58, "B3LYP-D4_bonds_to_the_centre_Å": {"H₂O": [2.386, 2.4, 2.403, 2.42, 2.434, 2.437, 2.493]}, "ωB97M-V_chemical_potential_less_that_with_no_outer_waters_kJ_per_mol": -15.1}]}, {"species": "C₆H₅N₃", "spin": "singlet", "the_ligands'_movable_protons_are_on": {"ring N (like atom 1)": 1}, "most_positive_proton": {"on": "N", "ωB97M-V_charge_e": 0.377, "B3LYP-D4_bond_length_Å": 1.019}, "ωB97M-V_most_negative_donor's_charge_e": -0.27, "ωB97M-V_levels_eV": {"highest filled": -8.981, "lowest empty": 0.652}, "ωB97M-V_dipole_D": 5.94, "ωB97M-V_SMD_solvation_energy_kJ_per_mol": -43.2, "B3LYP-D4_zero_point_energy_kJ_per_mol": 279.1, "symmetry_number": 1, "searched": {"relaxations by the learned potential": 176, "constitutions ranked by DFT": 2, "forms that DFT began to relax": 2}, "its_clusters_with_outer_waters": [{"hydrogen_bonds_given_to_the_outer_waters": 1, "hydrogen_bonds_taken_from_them": 2, "ωB97M-V_charge_on_them_e": -0.08, "ωB97M-V_chemical_potential_less_that_with_no_outer_waters_kJ_per_mol": 19.0}, {"hydrogen_bonds_given_to_the_outer_waters": 1, "hydrogen_bonds_taken_from_them": 2, "ωB97M-V_charge_on_them_e": -0.08, "ωB97M-V_chemical_potential_less_that_with_no_outer_waters_kJ_per_mol": 19.6}, {"hydrogen_bonds_given_to_the_outer_waters": 1, "hydrogen_bonds_taken_from_them": 2, "ωB97M-V_charge_on_them_e": -0.07, "ωB97M-V_chemical_potential_less_that_with_no_outer_waters_kJ_per_mol": 11.4}]}, {"species": "[Cd(C₆H₅N₃)(H₂O)₅]²⁺", "spin": "singlet", "coordination_number": 6, "shape": "octahedral", "opposite_each_other": ["H₂O and H₂O", "H₂O and H₂O", "H₂O and ring N (like atom 1) of C₆H₅N₃"], "bonds_to_the_centre": [{"donor": "ring N (like atom 1) of C₆H₅N₃", "B3LYP-D4_lengths_Å": [2.292], "ωB97M-V_bond_orders": [0.16]}, {"donor": "H₂O", "B3LYP-D4_lengths_Å": [2.34, 2.341, 2.353, 2.362, 2.388], "ωB97M-V_bond_orders": [0.11, 0.1, 0.1, 0.1, 0.09]}], "ωB97M-V_charges_e": {"Cd": 1.59, "C₆H₅N₃": 0.13, "H₂O, on average": 0.06}, "the_ligands'_movable_protons_are_on": {"ring N (like atom 1)": 1}, "most_positive_proton": {"on": "O", "ωB97M-V_charge_e": 0.433, "B3LYP-D4_bond_length_Å": 0.971}, "ωB97M-V_levels_eV": {"highest filled": -9.333, "lowest empty": 0.187}, "ωB97M-V_dipole_D": 10.42, "ωB97M-V_SMD_solvation_energy_kJ_per_mol": -792.9, "B3LYP-D4_zero_point_energy_kJ_per_mol": 599.0, "symmetry_number": 4, "searched": {"relaxations by the learned potential": 660, "constitutions ranked by DFT": 60, "forms that DFT began to relax": 11}, "other_forms": [{"form": "[Cd(C₆H₅N₃)(H₂O)₆]²⁺", "spin": "singlet", "shape": "pentagonal bipyramidal", "donors": {"ring N (like atom 1) of C₆H₅N₃": 1, "H₂O": 6}, "the_ligands'_movable_protons_are_on": {"ring N (like atom 1)": 1}, "free_energy_above_it_with_no_outer_waters_kJ_per_mol": {"ωB97M-V": 14.8, "PBE0-D3(BJ)": 18.7, "r²SCAN-D4": 12.2, "LC-ωPBE-D3(BJ)": 21.1}}, {"form": "[Cd(C₆H₅N₃)(H₂O)₄]²⁺", "spin": "singlet", "shape": "trigonal bipyramidal", "donors": {"ring N (like atom 1) of C₆H₅N₃": 1, "H₂O": 4}, "the_ligands'_movable_protons_are_on": {"ring N (like atom 1)": 1}, "free_energy_above_it_with_no_outer_waters_kJ_per_mol": {"ωB97M-V": 11.1, "PBE0-D3(BJ)": 8.5, "r²SCAN-D4": 14.4, "LC-ωPBE-D3(BJ)": 6.8}}], "B3LYP-D4_harmonic_wavenumbers_cm⁻¹": "54i 7 24 41 52 58 61 75 80 82 83 88 92 105 109 120 153 212 220 238 252 263 265 282 295 381 386 389 403 434 443 445 486 494 502 511 549 577 604 639 647 703 775 793 802 888 916 994 1011 1034 1051 1129 1146 1177 1266 1304 1326 1352 1424 1433 1485 1543 1574 1575 1576 1577 1578 1646 1680 3195 3205 3223 3224 3572 3661 3748 3749 3750 3751 3804 3824 3826 3827 3828", "B3LYP-D4_atoms_Å": "Cd 0.000 0.000 0.000; C 3.193 3.182 -0.078; C 4.448 3.688 -0.455; C 5.232 2.843 -1.226; C 4.795 1.545 -1.613; C 3.557 1.048 -1.240; C 2.752 1.896 -0.456; N 1.498 1.733 0.078; N 1.159 2.804 0.734; N 2.152 3.678 0.654; H 4.780 4.683 -0.157; H 6.219 3.181 -1.549; H 5.459 0.928 -2.221; H 3.213 0.055 -1.531; O 0.820 -0.937 2.008; O 1.221 -1.669 -1.096; O -1.418 1.537 1.152; O -0.754 0.646 -2.134; O -1.816 -1.475 0.054; H -2.471 -1.255 0.737; H 0.764 -2.018 -1.879; H -0.831 2.297 1.330; H 1.086 -0.253 2.644; H -0.699 1.607 -2.266; H 2.064 4.585 1.113; H 0.152 -1.467 2.472; H -1.685 0.421 -2.290; H -1.549 -2.389 0.244; H 1.393 -2.444 -0.536; H -1.685 1.209 2.026", "forms_compared_with_outer_waters": {"about": "Each is from its own search, and as DFT left it. Their free energies are by ωB97M-V and the learned potential's vibrations, and are unsure by about 10 kJ/mol. ", "forms": [{"form": "[Cd(C₆H₅N₃)(H₂O)₅]²⁺", "spin": "singlet", "shape": "octahedral", "donors": {"ring N (like atom 1) of C₆H₅N₃": 1, "H₂O": 5}, "the_ligands'_movable_protons_are_on": {"ring N (like atom 1)": 1}, "free_energy_kJ_per_mol": 0}, {"form": "[Cd(C₆H₅N₃)(H₂O)₆]²⁺", "spin": "singlet", "shape": "pentagonal bipyramidal", "donors": {"ring N (like atom 1) of C₆H₅N₃": 1, "H₂O": 6}, "the_ligands'_movable_protons_are_on": {"ring N (like atom 1)": 1}, "free_energy_kJ_per_mol": 29}]}, "its_clusters_with_outer_waters": [{"hydrogen_bonds_given_to_the_outer_waters": 11, "hydrogen_bonds_taken_from_them": 3, "ωB97M-V_charge_on_them_e": 0.54, "B3LYP-D4_bonds_to_the_centre_Å": {"ring N (like atom 1) of C₆H₅N₃": [2.292], "H₂O": [2.338, 2.365, 2.369, 2.374, 2.391]}, "ωB97M-V_chemical_potential_less_that_with_no_outer_waters_kJ_per_mol": -22.1}], "the_first_cluster's_B3LYP-D4_atoms_Å": "Cd 0.000 0.000 0.000; C 3.308 2.850 -1.063; C 4.284 3.352 -1.940; C 4.527 2.595 -3.076; C 3.830 1.383 -3.338; C 2.868 0.889 -2.471; C 2.613 1.648 -1.313; N 1.736 1.473 -0.270; N 1.854 2.466 0.566; N 2.784 3.293 0.117; H 4.814 4.283 -1.736; H 5.275 2.937 -3.796; H 4.061 0.832 -4.252; H 2.328 -0.034 -2.675; O 0.279 -0.772 2.189; O 1.226 -1.832 -0.857; O -1.258 1.794 0.916; O -0.878 0.564 -2.127; O -1.836 -1.530 0.081; H -2.148 -1.506 1.015; H 1.102 -1.773 -1.832; H -0.939 2.091 1.804; H 0.789 -0.139 2.759; H -0.640 1.498 -2.381; H 2.979 4.167 0.660; H -0.630 -0.797 2.555; H -1.857 0.516 -2.053; H -1.490 -2.442 -0.086; H 0.725 -2.643 -0.614; H -2.214 1.572 1.034; O 0.291 -1.506 -3.449; H -0.171 -0.699 -3.111; H 0.760 -1.235 -4.252; O 1.647 1.041 3.665; H 1.707 0.825 4.608; H 0.994 1.780 3.608; O -0.898 4.196 -0.319; H -1.757 4.619 -0.469; H -1.107 3.316 0.090; O -1.038 -3.897 -3.229; H -1.964 -3.795 -3.495; H -0.620 -3.019 -3.402; O -0.637 -3.867 -0.555; H -0.722 -4.723 -0.111; H -0.837 -4.014 -1.517; O -2.520 -0.885 2.655; H -3.061 -1.424 3.251; H -3.115 -0.187 2.300; O -0.320 2.894 3.243; H -0.118 3.798 2.895; H -0.969 3.022 3.952; O -3.857 1.024 1.142; H -4.555 1.678 1.298; H -3.961 0.715 0.211; O 0.215 5.267 1.968; H -0.181 4.987 1.104; H -0.308 6.029 2.261; O -3.496 -0.006 -1.386; H -3.006 -0.739 -0.935; H -4.157 -0.430 -1.954; O 2.932 5.544 1.707; H 1.951 5.570 1.827; H 3.156 6.369 1.250; O -0.109 3.072 -2.711; H -0.371 3.577 -1.903; H -0.585 3.495 -3.441"}], "run_times": ["a search by a learned potential (OrbMol-v2, with a cheap continuum), with single points by B3LYP-D4 in C-PCM water in PySCF, 3 runs (3 to 25 atoms): 18 to 315 s each on 8 vCPUs (AMD EPYC).", "relaxation of the likeliest forms by B3LYP-D4 in C-PCM water, in PySCF, 3 runs (16 to 25 atoms): 116 to 539 s each on 8 vCPUs (AMD EPYC, Intel Xeon).", "a search by a learned potential (OrbMol-v2, with a cheap continuum), with single points and forces by B3LYP-D4 in C-PCM water in PySCF (25 atoms): 228 s on 8 vCPUs (Intel Xeon).", "relaxation of the likeliest forms by B3LYP-D4 in C-PCM water, in PySCF, 2 runs (3 to 14 atoms): 17 to 103 s each on 4 vCPUs (AMD EPYC).", "vibrations by B3LYP-D4 in C-PCM water, in PySCF, 2 runs (3 to 14 atoms): 5 to 401 s each on 4 vCPUs (AMD EPYC).", "def2-TZVPD single points in PySCF, in four functionals in SMD water, and in ωB97M-V also in C-PCM and a vacuum, 7 runs (3 to 22 atoms): 11 to 741 s each on 4 vCPUs (AMD EPYC, Intel Xeon).", "vibrations by B3LYP-D4 in C-PCM water, in PySCF, 6 runs (16 to 30 atoms): 158 to 1,601 s each on 16 vCPUs (AMD EPYC, Intel Xeon).", "a search of outer waters by a learned potential (OrbMol-v2, with a cheap continuum), 9 runs (50 to 69 atoms): 699 to 3,174 s each on 32 vCPUs (AMD EPYC, Intel Xeon).", "relaxation with outer waters by B3LYP-D4 in C-PCM water, in PySCF, 7 runs (50 to 58 atoms): 500 to 928 s each on 16 vCPUs (AMD EPYC, Intel Xeon).", "def2-TZVPD single points in PySCF, in three functionals in SMD water, 3 runs (58 to 66 atoms): 701 to 1,353 s each on 32 vCPUs (AMD EPYC).", "def2-TZVPD single points in PySCF, in three functionals in SMD water, 5 runs (50 to 55 atoms): 852 to 1,136 s each on 16 vCPUs (AMD EPYC, Intel Xeon).", "vibrations with outer waters by B3LYP-D4 in C-PCM water, in PySCF, 14 runs (50 to 66 atoms): 1,050 to 3,833 s each on 32 vCPUs (AMD EPYC, Intel Xeon).", "a search by a learned potential (OrbMol-v2, with a cheap continuum), with single points by B3LYP-D4 in C-PCM water in PySCF (33 atoms): 826 s on 16 vCPUs (AMD EPYC).", "relaxation of the likeliest forms by B3LYP-D4 in C-PCM water, in PySCF, 2 runs (33 atoms): 715 to 1,072 s each on 16 vCPUs (AMD EPYC).", "a search by a learned potential (OrbMol-v2, with a cheap continuum), with single points and forces by B3LYP-D4 in C-PCM water in PySCF, 2 runs (33 atoms): 1,171 to 1,228 s each on 16 vCPUs (AMD EPYC).", "def2-TZVPD single points in PySCF, in four functionals in SMD water, and in ωB97M-V also in C-PCM and a vacuum, 4 runs (27 to 33 atoms): 557 to 1,100 s each on 8 vCPUs (AMD EPYC).", "vibrations by B3LYP-D4 in C-PCM water, in PySCF (33 atoms): 1,054 s on 32 vCPUs (Intel Xeon).", "relaxation with outer waters by B3LYP-D4 in C-PCM water, in PySCF, 2 runs (66 to 69 atoms): 1,284 to 1,748 s each on 32 vCPUs (AMD EPYC).", "def2-TZVPD single points in PySCF, in three functionals in SMD water (69 atoms): 982 s on 60 vCPUs (AMD EPYC)."]}